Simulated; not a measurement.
{"formula": "TiRhIr", "space_group": "P6_3/mmc", "property": "plasma frequency and Fermi velocity", "method": {"name": "r²SCAN", "program": "The DFT code and BoltzTraP2 26.3.1", "known_error": "In our tests on 28 metals, its plasma frequencies missed the measured ones by 13% in the median and were mostly too high, most of all in the magnets Fe and FeSn, at 1.7 and 2.6 times the measured."}, "notes": ["BoltzTraP2 interpolated the bands from 3168 irreducible k-points. The sums over the Fermi surface are at 300 K, without spin–orbit coupling. The plasma frequency is Drude's, unscreened. All electrons are taken to have one mean free path λ, which isn't calculated. Correlations that make electrons heavier are left out."], "values": {"plasma_frequency_eV": 4.19, "rms_fermi_velocity_1e5_m_per_s": 4.58, "resistivity_times_mean_free_path_1e-16_ohm_m2": 14.5, "lowest_plasma_frequency_eV": 3.53, "highest_plasma_frequency_eV": 5.27, "resistivity_times_mean_free_path_along_best_axis_1e-16_ohm_m2": 10.2, "resistivity_times_mean_free_path_along_worst_axis_1e-16_ohm_m2": 18.5}, "structure": {"cell": {"a": 4.298, "c": 5.369}, "sites": [["Ti", "2c", "1/3", "2/3", 0.25], ["Rh", "2d", "1/3", "2/3", 0.75], ["Ir", "2a", 0, 0, 0]], "relaxed_in": "r²SCAN", "starting_structure": "a calculated one from the Alexandria database"}, "ground_state": {"method": "r²SCAN", "program": "dft", "energy_above_hull_meV_per_atom": 48, "magnetic_order": "none"}, "notes_on_the_results": {"notes": ["The plasma frequency is 3.53 eV in the ab plane and 5.27 along c, with a root mean square of 4.19. On their own k-mesh, these sums have 0.46 states per eV and atom at the Fermi level.", "The resistivity times λ is 18.5 × 10⁻¹⁶ Ω m² in the ab plane and 10.2 along c, with a harmonic mean of 14.5."]}, "run_times": {"this_property": ["r²SCAN single point with band energies, 6 runs (6 atoms, 648 k-points): from 11 s (bands at 80 k-points) to 20 s (bands at 320 k-points) on 4 vCPUs (AMD EPYC), summing to 95 s.", "r²SCAN single point with band energies, 4 runs (6 atoms, 648 k-points): from 8 s (bands at 432 k-points) to 18 s (bands at 1,584 k-points) on 16 vCPUs (AMD EPYC), summing to 53 s.", "BoltzTraP2, band interpolation and Boltzmann transport, 4 runs (6 atoms): from 7 s (4 bands, 80 irreducible k-points) to 17 s (5 bands, 1,183 irreducible k-points) on 4 vCPUs (AMD EPYC), summing to 38 s.", "BoltzTraP2, band interpolation and Boltzmann transport (6 atoms, 5 bands, 3,168 irreducible k-points): 76 s on 32 vCPUs (AMD EPYC).", "Together these used 64 vCPU-minutes."]}}